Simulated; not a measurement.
{"formula": "Nb2B3", "space_group": "Cmcm", "property": "vacancy", "of": {"defect": "B vacancy", "site": ["B", "4c", 0, 0.477, 0.25], "charge": 0}, "method": {"name": "r²SCAN supercell, relaxed in a fixed cell", "program": "dft", "known_error": "In 25 pure metals the vacancy's energy was 0.3 eV from the measured one on average and up to 1.1 eV off; no alloy or metallic compound was checked, and of magnetic compounds only two oxides, whose O vacancies were 0.3 and 0.9 eV too high."}, "notes": ["It is in a supercell of 90 atoms that repeats every 9.4 Å.", "In the compound the chemical potential of B is at most its element's, and wherever it is lower, the vacancy costs less by as much.", "An element's sites are numbered in the order in which the structure lists them."], "values": {"formation_energy_with_its_atom_put_in_its_element_eV": 0.84, "the_same_with_no_atom_moved_eV": 0.92, "element_as": "α-rhombohedral B (space group R-3m)", "change_of_net_moment_muB": 0.0}, "structure": {"cell": {"a": 3.308, "b": 19.487, "c": 3.128}, "sites": [["Nb", "4c", 0, 0.0689, 0.25], ["Nb", "4c", 0, 0.7975, 0.25], ["B", "4c", 0, 0.3844, 0.25], ["B", "4c", 0, 0.477, 0.25], ["B", "4c", 0, 0.6652, 0.25]], "relaxed_in": "r²SCAN", "starting_structure": "a calculated one from the Materials Project"}, "ground_state": {"method": "r²SCAN", "program": "dft", "energy_above_hull_meV_per_atom": 0, "magnetic_order": "none"}, "notes_on_the_results": {"notes": ["Of the sites that DFT relaxed, the cheapest is B2.", "Relaxing moves the nearest atoms: 3 B by 0.02 Å outwards on average.", "A learned potential (PET-OMat) gave DFT its first guesses, and found no other low minimum by pushing the atoms around this vacancy. Also relaxed: B1, 0.50 eV higher (its largest move is B's 0.04 Å); B3, 1.20 eV higher (its largest move is Nb's 0.05 Å)."]}, "run_times": {"this_property": ["The learned potential PET-OMat, relaxations of a supercell with a vacancy (89 atoms, 3 defect positions): 35 s on 16 vCPUs (AMD EPYC).", "r²SCAN relaxation in a fixed cell, 4 runs (16 k-points): from 1.9 min (89 atoms, 5 steps) to 4.9 min (90 atoms, 4 steps) on 16 vCPUs, summing to 13 min.", "r²SCAN single point, 11 runs: from 23 s (10 atoms, 1,296 k-points) to 5.2 min (89 atoms, 144 k-points) on 16 vCPUs, summing to 22 min.", "r²SCAN single point (10 atoms, 144 k-points): 13 s on 4 vCPUs (Intel Xeon).", "Together these used 9.6 vCPU-hours.", "Its runs, timed or not, include those on the perfect crystal, but not any shared ones behind its element's energy."]}}